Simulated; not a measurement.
{"formula": "C14H10N4O6Zn", "space_group": "P-1", "property": "spin–orbit splittings at the band edges", "method": {"name": "r²SCAN with spin–orbit coupling", "program": "dft", "known_error": "In our tests on 11 semiconductors with no atom heavier than tellurium, r²SCAN's split-off energies were typically 5% under the measured ones (in Carrier and Wei, arXiv:cond-mat/0403409), while its gaps are usually too narrow, and its spin splittings have had only one test against measurement (Sakano et al., arXiv:1205.3005)."}, "notes": ["The bands, and so the gap, were made self-consistent with spin–orbit coupling, with no atom moved.", "The crystal has an inversion, which with time reversal keeps every level twofold, so no band's spins are split.", "Coordinates of k are in the reciprocal axes of the conventional cell.", "The remaining notes are on the crystal's structure and ground state.", "In a crystal of molecules, the gap in r²SCAN+rVV10 was typically 35 to 45% narrower than by G₀W₀ in our tests."], "values": {"r²SCAN_gap_without_the_coupling_eV": 2.75, "r²SCAN_gap_with_the_coupling_eV": 2.75, "valence_top_at": "near k = (−0.5, 0.5, 0.04)", "conduction_bottom_at": "zone-boundary point k = (−0.5, 0.5, 0.5)", "valence_spin_splitting_meV": 0, "valence_spin_splitting_coefficient_α_eV_Å": 0, "conduction_spin_splitting_meV": 0, "conduction_spin_splitting_coefficient_α_eV_Å": 0}, "structure": {"cell": {"a": 4.945, "b": 6.396, "c": 12.417, "alpha": 91.75, "beta": 100.16, "gamma": 112.21}, "sites": [["Zn", "1a", 0, 0, 0], ["C", "2i", 0.0089, 0.7878, 0.2039], ["C", "2i", 0.035, 0.2814, 0.6935], ["C", "2i", 0.1592, 0.6865, 0.1337], ["C", "2i", 0.1608, 0.1753, 0.6305], ["C", "2i", 0.1826, 0.9391, 0.7773], ["C", "2i", 0.2286, 0.9965, 0.6722], ["C", "2i", 0.3422, 0.8672, 0.6119], ["O", "2i", 0.1803, 0.7571, 0.0397], ["O", "2i", 0.257, 0.5475, 0.1738], ["O", "2i", 0.4124, 0.2612, 0.0703], ["N", "2i", 0.071, 0.0479, 0.8377], ["N", "2i", 0.4289, 0.7545, 0.5651], ["H", "2i", 0.0329, 0.585, 0.3361], ["H", "2i", 0.2083, 0.2291, 0.5517], ["H", "2i", 0.2435, 0.807, 0.8132], ["H", "2i", 0.3852, 0.3952, 0.1008], ["H", "2i", 0.4302, 0.7013, 0.9728]], "relaxed_in": "r²SCAN+rVV10", "starting_structure": "a measured one from the Crystallography Open Database"}, "ground_state": {"method": "r²SCAN+rVV10", "program": "dft", "energy_above_hull_meV_per_atom": 226, "magnetic_order": "none"}, "notes_on_the_results": {"notes": ["Without the coupling, neither edge is a threefold level that lies clear of the other bands, so no split-off energy is given.", "The remaining notes are on the crystal's structure and ground state.", "Its volume ends 6% smaller than in the measured structure from which it began. The calculation leaves out thermal and zero-point expansion."]}, "run_times": {"this_property": ["r²SCAN single point, 2 runs (35 atoms): 7 s (30 k-points) and 19 s (140 k-points) on 16 vCPUs (AMD EPYC).", "r²SCAN single point with band energies, 3 runs (35 atoms, 30 k-points): from 8 s (bands at 53 k-points) to 17 s (bands at 128 k-points) on 16 vCPUs (AMD EPYC), summing to 34 s.", "r²SCAN+SOC single point with band energies (35 atoms, 30 k-points, with a search for the band edges over many further k-points): 22 s on 16 vCPUs (AMD EPYC).", "Together these used 22 vCPU-minutes."]}}